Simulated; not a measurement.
{"formula": "Ba3Ga4Ge4", "space_group": "C2/m", "property": "electric field gradients and quadrupole couplings", "method": {"name": "r²SCAN", "program": "dft", "known_error": "In our tests on 74 crystals, 83 quadrupole couplings of various elements lay typically 10% from the measured ones, and within 25% four times in five, though small ones can be far off."}, "notes": ["The gradients are for atoms at rest. Vzz is the tensor's principal value of largest size. A coupling is the size of eQVzz/h, for the isotope's tabulated quadrupole moment Q (Stone, IAEA, INDC(NDS)-0833, 2021). A site's number counts its element's sites in the structure's order."], "caution": "Some of these results are doubtful; see the notes after them.", "values": {"sites": {"Ba1": {"Vzz_1e21_V_per_m2": -1.19, "asymmetry": 0.89, "isotope": "137Ba", "quadrupole_coupling_size_MHz": 6.81, "highest_NQR_line_MHz": 3.83}, "Ba2": {"Vzz_1e21_V_per_m2": -2.71, "asymmetry": 0.59, "isotope": "137Ba", "quadrupole_coupling_size_MHz": 15.5, "highest_NQR_line_MHz": 8.16}, "Ga1": {"Vzz_1e21_V_per_m2": 2.04, "asymmetry": 0.42, "Vzz_axis": "at 26° to its shortest bond (to Ge)", "isotope": "69Ga", "quadrupole_coupling_size_MHz": 8.43, "highest_NQR_line_MHz": 4.34}, "Ga2": {"Vzz_1e21_V_per_m2": 6.82, "asymmetry": 0.37, "Vzz_axis": "at 87° to its shortest bond (to Ge)", "isotope": "69Ga", "quadrupole_coupling_size_MHz": 28.2, "highest_NQR_line_MHz": 14.4}, "Ge1": {"Vzz_1e21_V_per_m2": 5.97, "asymmetry": 0.5, "isotope": "73Ge", "quadrupole_coupling_size_MHz": 28.3, "highest_NQR_line_MHz": 4.62}, "Ge2": {"Vzz_1e21_V_per_m2": -5.24, "asymmetry": 0.96, "isotope": "73Ge", "quadrupole_coupling_size_MHz": 24.9, "highest_NQR_line_MHz": 3.82}}}, "structure": {"cell": {"a": 25.682, "b": 4.369, "c": 5.136, "beta": 100.1}, "sites": [["Ba", "2a", 0, 0, 0], ["Ba", "4i", 0.3509, 0, 0.8796], ["Ga", "4i", 0.0968, 0, 0.5169], ["Ga", "4i", 0.2479, 0, 0.2651], ["Ge", "4i", 0.1968, 0, 0.6886], ["Ge", "4i", 0.4509, 0, 0.406]], "relaxed_in": "r²SCAN", "starting_structure": "a calculated one from the Alexandria database"}, "ground_state": {"method": "r²SCAN", "program": "dft", "energy_above_hull_meV_per_atom": 43, "magnetic_order": "none"}, "notes_on_the_results": {"notes": ["By Löwdin's projections, Ga1's p orbital along the axis of Vzz holds 0.68 electrons, and the two across it 0.71 each on average; Ga2's p orbital along the axis of Vzz holds 0.53 electrons, and the two across it 0.66 each on average. These counts move charge from anions to cations, so they compare only between sites with like neighbours, and to about 0.03 electron. In our tests an imbalance of under 0.2 electron followed the gradient poorly.", "At Ba1, Ba2, Ge1 and Ge2, a coarser mesh of k-points may change the gradient by up to a quarter, or by 0.04 × 10²¹ V/m² where it is small.", "Where the asymmetry is near 1, Vzz's sign and axis say little."]}, "run_times": {"this_property": ["r²SCAN single point with electric field gradients, 2 runs (11 atoms): 16 s (400 k-points) and 22 s (675 k-points) on 16 vCPUs (AMD EPYC).", "r²SCAN single point (11 atoms, 400 k-points): 21 s on 16 vCPUs (AMD EPYC).", "Together these used 16 vCPU-minutes."]}}